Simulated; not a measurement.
{"formula": "InP", "space_group": "F-43m", "property": "sound speeds, the Debye temperature, and rough estimates of the thermal conductivity", "method": {"name": "Christoffel's equation for sound, starting from the crystal as relaxed in BLYP", "program": "dft", "run_in": "BLYP", "by_quantity": ["Debye temperature, longitudinal speed of sound, transverse speed of sound: BLYP, from the elastic constants"], "in_general": "The elastic constants, from strained cells in the ground state's own method, give the speeds and the Debye temperature. Cahill's model gives the conductivity of a glass, and Slack's formula a rough one for the crystal, with no scattering calculated and the anharmonicity guessed from Poisson's ratio. In our test on 51 measured crystals, with r²SCAN's elastic constants, Slack's was typically off by a factor of 2.6, either way. The ground state's own program gives the stresses. Our own scripts fit the elastic constants to them, and apply the published formulas."}, "structure": {"cell": {"a": 6.073}, "sites": [["In", "4a", 0, 0, 0], ["P", "4c", 0.25, 0.25, 0.25]], "relaxed_in": "BLYP", "starting_structure": "a measured one from the Crystallography Open Database"}, "values": {"longitudinal_sound_speed_of_a_polycrystal_in_km/s": 4.53, "shear_sound_speed_of_a_polycrystal_in_km/s": 2.63, "Debye_mean_of_the_sound_speeds_in_km/s": 2.9, "highest_sound_speed_in_any_direction_in_km/s": 4.83, "lowest_sound_speed_in_any_direction_in_km/s": 2.17, "acoustic_impedance_of_a_polycrystal_in_MRayl": 19.6, "Debye_temperature_from_the_elastic_constants_in_K": 284, "least_lattice_thermal_conductivity_at_300_K_by_Cahill's_model_in_W/(m_K)": 0.56, "lattice_thermal_conductivity_at_300_K_by_Slack's_formula_in_W/(m_K)": null}, "notes_on_the_results": {"notes": ["Sound, from the elastic constants by the DFT code's BLYP: in a polycrystal 4.53 km/s lengthwise and 2.63 in shear, from a bulk modulus of 49.0 GPa, a shear modulus of 29.9 GPa and a density of 4.32 g/cm³. Its acoustic impedance is 19.6 MRayl.", "The three waves' speeds in km/s are 4.19, 3.00 and 3.00 along a. Over all directions they range from 2.17 to 4.83.", "Debye temperature: 284 K, from a mean speed of 2.90 km/s, which is over the single crystal's directions and weights the slowest waves most.", "Cahill's model gives 0.56 W/(m K) at 300 K for the conductivity that its lattice would have as a glass, which is roughly the least that it could have.", "In BLYP it is a metal, whose electrons carry and scatter heat, so Slack's estimate is left out."]}, "run_times": {"this_calculation": ["BLYP relaxation in a fixed cell for the elastic constants, 2 runs (2 atoms, 19×19×19 k-mesh, 3 steps): 12 to 14 s each on 16 vCPUs (Intel Xeon)."]}}